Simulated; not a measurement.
{"material": "La(111) on VSi-ended V₃Si(001) (A15 structure)", "family": "metal films on silicides and a germanide", "design": {"metal": "La(111)", "substrate": "V3Si(001):VSi"}, "interface": "La(111) on VSi-ended V₃Si(001) (A15 structure)", "metal_structure": "fcc", "model": "A clean film on a clean face, at 0 K. It is strained to a common cell with at least six of its atoms to a layer, and never to a smaller one or a multiple of that, even where the two lattices match, so it usually meets the face at many different sites. The work of adhesion is the work to part them, or twice the metal's surface energy if that is less. The contact angle follows from it by the Young–Dupré equation.", "method": "r²SCAN+rVV10 with PAW at 450 eV, in the DFT code. The learned potential PET-MAD searched for the face's reconstruction and the film's placing, and DFT relaxed the lowest that it found, with the ceramic's lower half held and the film's outer layers rigid. There is no dipole correction. Each material's crystal and surface energy, and an insulator's band edges, were calculated once beforehand, and aren't among this design's timed runs.", "check_against_measurements": {"summary": "No measurement of wetting was found for these crystals, so the values are unchecked. On insulating oxides and halides, the same method's changes were 0.73 J/m² off, against 0.84 for predicting none.", "properties": {}}, "warnings": ["This face's ending names its highest atoms, or an ionic crystal's highest cation, which needn't make up its whole outer plane."], "work_of_adhesion_J_per_m2": 1.7, "work_to_part_J_per_m2": 2.96, "work_to_part_before_sides_relax_J_per_m2": 3.32, "work_to_part_by_PET_MAD_J_per_m2": 2.73, "given_back_as_sides_relax_J_per_m2": {"film": 0.29, "ceramic": 0.07}, "contact_angle_degrees": 0, "metal_surface_energy_J_per_m2": 0.85, "ceramic_surface_energy_mean_of_both_faces_J_per_m2": 2.97, "first_layer_above_highest_ceramic_atom_angstrom": 2.42, "first_layer_to_nearest_ceramic_atom": {"La–V": {"least_angstrom": 3.01, "mean_angstrom": 3.14, "film_atoms": 9, "film_atoms_near_the_least": 9, "near_means_within_angstrom": 0.35}, "La–Si": {"least_angstrom": 2.99, "mean_angstrom": 3.26, "film_atoms": 9, "film_atoms_near_the_least": 5, "near_means_within_angstrom": 0.35}}, "in_the_top_angstrom_of_a_cell_of_the_bare_face": "1 Si and 3 V", "area_angstrom2": 109.0, "film_principal_strains": [0.0306, -0.0083], "angle_as_laid_between_film_shortest_in_plane_bond_and_face_shortest_repeat_degrees": 15.9, "k_mesh": [4, 2, 1], "crystals": ["V₃Si is indexed in Pm-3n, with a = 4.668 Å, as DFT relaxed it. It started from the Crystallography Open Database's entry 2300555, which PET-MAD relaxed first."], "structure_relaxed_by_PET_MAD": {"cell_angstrom": [[4.668, 4.668, 0.0], [-9.337, 14.005, 0.0], [0.0, 0.0, 30.547]], "elements": ["V", "V", "V", "V", "V", "V", "V", "V", "V", "V", "Si", "Si", "Si", "Si", "Si", "V", "V", "V", "V", "V", "V", "V", "V", "V", "V", "V", "V", "V", "V", "V", "Si", "Si", "Si", "Si", "Si", "V", "V", "V", "V", "V", "V", "V", "V", "V", "V", "V", "V", "V", "V", "V", "Si", "Si", "Si", "Si", "Si", "V", "V", "V", "V", "V", "V", "V", "V", "V", "V", "V", "V", "V", "V", "V", "Si", "Si", "Si", "Si", "Si", "V", "V", "V", "V", "V", "La", "La", "La", "La", "La", "La", "La", "La", "La", "La", "La", "La", "La", "La", "La", "La", "La", "La", "La", "La", "La", "La", "La", "La", "La", "La", "La", "La", "La", "La", "La", "La", "La", "La", "La", "La"], "positions_angstrom": [[-2.318, 5.877, 13.474], [-2.289, 10.47, 13.504], [-2.33, 15.205, 13.535], [-6.966, 15.158, 13.48], [2.343, 5.871, 13.545], [-2.369, 8.174, 13.503], [-2.339, 12.795, 13.476], [-6.996, 12.802, 13.531], [2.318, 3.518, 13.477], [-2.322, 3.455, 13.526], [-4.709, 9.304, 13.521], [-4.643, 13.975, 13.726], [4.679, 4.672, 13.497], [-0.007, 4.693, 13.724], [0.053, 9.358, 13.51], [0.004, 11.666, 12.5], [-4.66, 11.665, 12.546], [-4.669, 16.316, 12.537], [0.017, 2.359, 12.536], [0.004, 6.998, 12.532], [-3.499, 9.331, 11.246], [-3.517, 13.999, 11.314], [-8.148, 13.998, 11.231], [1.155, 4.674, 11.311], [1.195, 9.334, 11.234], [-1.162, 9.334, 11.244], [-5.853, 9.333, 11.242], [-5.814, 13.995, 11.315], [3.493, 4.671, 11.234], [-1.143, 4.669, 11.311], [-2.326, 7.008, 11.232], [-2.338, 11.658, 11.238], [-7.001, 11.664, 11.258], [2.338, 2.333, 11.24], [2.342, 7.001, 11.256], [-4.666, 7.002, 10.114], [-4.671, 11.671, 10.132], [-4.662, 16.339, 10.13], [0.004, 2.336, 10.13], [0.012, 7.003, 10.13], [-2.334, 5.836, 8.934], [-2.334, 10.504, 8.934], [-7.003, 10.504, 8.934], [-7.003, 15.172, 8.934], [2.334, 5.836, 8.934], [-2.334, 8.17, 8.934], [-2.334, 12.838, 8.934], [-7.003, 12.838, 8.934], [2.334, 3.501, 8.934], [-2.334, 3.501, 8.934], [-4.668, 9.337, 8.934], [-4.668, 14.005, 8.934], [0.0, 0.0, 8.934], [-0.0, 4.668, 8.934], [-0.0, 9.337, 8.934], [-0.0, 11.671, 7.685], [-4.668, 11.671, 7.685], [-4.668, 16.339, 7.685], [-0.0, 2.334, 7.685], [-0.0, 7.002, 7.685], [-3.548, 9.337, 6.643], [-3.548, 14.006, 6.643], [-8.217, 14.006, 6.643], [1.12, 4.669, 6.643], [1.12, 9.337, 6.643], [-1.12, 9.336, 6.643], [-5.788, 9.336, 6.643], [-5.788, 14.005, 6.643], [3.548, 4.668, 6.643], [-1.12, 4.668, 6.643], [-2.334, 7.002, 6.595], [-2.334, 11.671, 6.595], [-7.002, 11.671, 6.595], [2.334, 2.334, 6.595], [2.334, 7.002, 6.595], [-4.668, 7.002, 5.5], [-4.668, 11.671, 5.5], [-4.668, 16.339, 5.5], [0.0, 2.334, 5.5], [0.0, 7.002, 5.5], [-4.944, 16.566, 15.668], [-1.835, 18.15, 16.463], [-2.45, 14.285, 16.472], [-7.402, 19.184, 16.524], [-4.352, 20.802, 15.681], [-9.78, 21.404, 15.706], [-6.769, 23.134, 16.428], [-8.733, 29.877, 15.758], [-9.368, 25.67, 15.674], [-3.717, 17.677, 18.931], [-4.543, 14.138, 19.331], [-0.773, 15.225, 18.966], [-5.904, 20.423, 18.986], [-6.988, 16.49, 19.162], [-8.621, 22.952, 19.017], [-5.008, 23.975, 19.272], [-11.171, 25.571, 19.262], [-7.654, 26.55, 18.873], [-3.695, 19.789, 22.027], [-4.732, 16.158, 22.027], [-5.77, 12.527, 22.027], [-6.288, 22.382, 22.027], [-7.326, 18.751, 22.027], [-8.882, 24.976, 22.027], [-9.919, 21.345, 22.027], [-11.476, 27.57, 22.027], [-12.513, 23.938, 22.027], [-6.807, 16.676, 25.047], [-3.176, 17.714, 25.047], [-4.214, 14.083, 25.047], [-9.401, 19.27, 25.047], [-5.77, 20.308, 25.047], [-11.994, 21.864, 25.047], [-8.363, 22.901, 25.047], [-9.92, 29.126, 25.047], [-10.957, 25.495, 25.047]]}, "structure_relaxed_by_DFT": {"cell_angstrom": [[4.668, 4.668, 0.0], [-9.337, 14.005, 0.0], [0.0, 0.0, 30.547]], "elements": ["V", "V", "V", "V", "V", "V", "V", "V", "V", "V", "Si", "Si", "Si", "Si", "Si", "V", "V", "V", "V", "V", "V", "V", "V", "V", "V", "V", "V", "V", "V", "V", "Si", "Si", "Si", "Si", "Si", "V", "V", "V", "V", "V", "V", "V", "V", "V", "V", "V", "V", "V", "V", "V", "Si", "Si", "Si", "Si", "Si", "V", "V", "V", "V", "V", "V", "V", "V", "V", "V", "V", "V", "V", "V", "V", "Si", "Si", "Si", "Si", "Si", "V", "V", "V", "V", "V", "La", "La", "La", "La", "La", "La", "La", "La", "La", "La", "La", "La", "La", "La", "La", "La", "La", "La", "La", "La", "La", "La", "La", "La", "La", "La", "La", "La", "La", "La", "La", "La", "La", "La", "La", "La"], "positions_angstrom": [[-2.357, 5.872, 13.502], [-2.324, 10.503, 13.48], [-2.317, 15.195, 13.546], [-6.986, 15.192, 13.494], [2.343, 5.854, 13.548], [-2.363, 8.151, 13.503], [-2.321, 12.79, 13.491], [-7.002, 12.825, 13.534], [2.33, 3.488, 13.493], [-2.349, 3.47, 13.541], [-4.681, 9.3, 13.483], [-4.643, 13.989, 13.667], [4.673, 4.672, 13.447], [-0.016, 4.681, 13.672], [0.001, 9.36, 13.455], [-0.003, 11.665, 12.481], [-4.676, 11.653, 12.545], [-4.654, 16.333, 12.519], [-0.013, 2.344, 12.516], [-0.004, 7.011, 12.541], [-3.5, 9.334, 11.225], [-3.504, 14.006, 11.289], [-8.156, 14.002, 11.216], [1.158, 4.675, 11.291], [1.183, 9.334, 11.227], [-1.176, 9.332, 11.216], [-5.854, 9.334, 11.237], [-5.828, 13.998, 11.292], [3.488, 4.672, 11.219], [-1.164, 4.665, 11.291], [-2.328, 7.004, 11.231], [-2.344, 11.664, 11.223], [-6.999, 11.669, 11.257], [2.335, 2.335, 11.231], [2.329, 7.003, 11.257], [-4.669, 7.001, 10.091], [-4.675, 11.674, 10.11], [-4.664, 16.341, 10.11], [-0.005, 2.331, 10.11], [0.003, 6.998, 10.112], [-2.334, 5.836, 8.934], [-2.334, 10.504, 8.934], [-7.003, 10.504, 8.934], [-7.003, 15.172, 8.934], [2.334, 5.836, 8.934], [-2.334, 8.17, 8.934], [-2.334, 12.838, 8.934], [-7.003, 12.838, 8.934], [2.334, 3.501, 8.934], [-2.334, 3.501, 8.934], [-4.668, 9.337, 8.934], [-4.668, 14.005, 8.934], [0.0, 0.0, 8.934], [0.0, 4.668, 8.934], [0.0, 9.337, 8.934], [-0.0, 11.671, 7.685], [-4.668, 11.671, 7.685], [-4.668, 16.339, 7.685], [-0.0, 2.334, 7.685], [-0.0, 7.002, 7.685], [-3.548, 9.337, 6.643], [-3.548, 14.006, 6.643], [-8.217, 14.006, 6.643], [1.12, 4.669, 6.643], [1.12, 9.337, 6.643], [-1.12, 9.336, 6.643], [-5.788, 9.336, 6.643], [-5.788, 14.005, 6.643], [3.548, 4.668, 6.643], [-1.12, 4.668, 6.643], [-2.334, 7.002, 6.595], [-2.334, 11.671, 6.595], [-7.002, 11.671, 6.595], [2.334, 2.334, 6.595], [2.334, 7.002, 6.595], [-4.668, 7.002, 5.5], [-4.668, 11.671, 5.5], [-4.668, 16.339, 5.5], [0.0, 2.334, 5.5], [0.0, 7.002, 5.5], [-4.888, 16.598, 15.692], [-1.779, 18.209, 16.522], [-2.533, 14.313, 16.618], [-7.474, 19.204, 16.63], [-4.405, 20.781, 15.681], [-9.728, 21.514, 15.766], [-6.664, 23.12, 16.532], [-8.813, 29.864, 15.772], [-9.405, 25.622, 15.64], [-3.687, 17.723, 19.038], [-4.604, 14.212, 19.394], [-0.715, 15.285, 19.216], [-5.852, 20.43, 19.172], [-7.061, 16.556, 19.199], [-8.685, 22.948, 19.16], [-5.149, 24.118, 19.374], [-11.167, 25.426, 19.15], [-7.662, 26.704, 18.718], [-3.669, 19.806, 22.214], [-4.706, 16.175, 22.214], [-5.744, 12.544, 22.214], [-6.262, 22.4, 22.214], [-7.3, 18.769, 22.214], [-8.856, 24.993, 22.214], [-9.893, 21.362, 22.214], [-11.449, 27.587, 22.214], [-12.487, 23.956, 22.214], [-6.781, 16.694, 25.234], [-3.15, 17.731, 25.234], [-4.187, 14.1, 25.234], [-9.375, 19.288, 25.234], [-5.744, 20.325, 25.234], [-11.968, 21.881, 25.234], [-8.337, 22.918, 25.234], [-9.893, 29.143, 25.234], [-10.931, 25.512, 25.234]]}, "work_of_adhesion_is_capped": "The calculated work to part is larger than the metal's own work of cohesion, so the work of adhesion is the latter. The work to part is the interface's, and a margin of under about 0.1 J/m² doesn't settle which would break first.", "run_times": ["search of a film's placings with PET-MAD (116 atoms): 122 s on 16 vCPUs (AMD EPYC).", "r²SCAN+rVV10 relaxation of a slab, 5 runs (36 to 116 atoms): 91 to 2,316 s each on 16 vCPUs (AMD EPYC, Intel Xeon)."]}